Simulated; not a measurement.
{"formula": "KNa3Au2Sb2", "space_group": "Pm", "property": "orbital make-up of the electronic states", "method": {"name": "r²SCAN+rVV10, with Löwdin's projections of the states", "program": "our DFT code", "known_error": "In our tests on 61 crystals, our DFT code and VASP agreed within 0.05 eV on a centre and 1 point on a share nine times in ten, but another choice of orbitals often changes a share by 10 to 60% of itself, and typically moves a centre by 0.1 eV, or by 0.3 for an early metal's d and 0.7 for a metal's p."}, "notes": ["Our DFT code projects the states on free atoms' orbitals, made orthogonal by Löwdin's method, and our own script averages over energy, so counts and shares are approximate.", "A shell's centre is the mean energy of the middle 80% of its filled states, over all its element's atoms, and its marks are the means around their 10% and 90% points. Its count includes its share of the bonds, so a formally empty shell has one too.", "Energies are from the valence-band top, and states are counted down to −12 eV, or −17 for K 3p, Sb 5s and Sb 5p. A shell may have gaps between its marks, so its centre is a mean and needn't be a level. Weight in a distant band can pull a mark far out, and the centre too.", "The shares of the highest filled and the lowest empty state are means over any states that are degenerate with them. Those within 0.3 eV can differ, since a flatter band nearby can outweigh that state.", "These states are calculated without spin–orbit coupling, which would split Au 5d and Sb 5p.", "The remaining notes are on the crystal's structure and ground state.", "Without spin–orbit coupling, a narrow gap in r²SCAN+rVV10 of a compound of Sb, Te, Hg or Tl can be too wide as well as too narrow.", "With spin–orbit coupling a gap in r²SCAN+rVV10 is usually too narrow, so it needn't be nearer the real one than the gap without."], "caution": "Some of these results are doubtful; see the notes after them.", "values": {"filled_shells": {"K 3p": {"electrons_per_atom": 6.0, "centre_eV": -14.34, "lower_mark_eV": -14.4, "upper_mark_eV": -14.3}, "Au 5d": {"electrons_per_atom": 9.8, "centre_eV": -3.91, "lower_mark_eV": -4.9, "upper_mark_eV": -2.8}, "Sb 5s": {"electrons_per_atom": 1.7, "centre_eV": -8.66, "lower_mark_eV": -9.6, "upper_mark_eV": -4.4}, "Sb 5p": {"electrons_per_atom": 4.3, "centre_eV": -1.63, "lower_mark_eV": -4.4, "upper_mark_eV": -0.4}}, "shares_within_0.3_eV_of_the_valence_band_top_percent": {"Sb 5p": 70, "Au 5d": 17, "the rest": 12}, "shares_within_0.3_eV_of_the_conduction_band_bottom_percent": {"Sb 5p": 7, "Au 5d": 1, "Sb 5s": 1, "the rest": 90}, "shares_of_the_highest_filled_state_percent": {"Sb 5p": 84, "Au 5d": 10, "the rest": 6}, "shares_of_the_lowest_empty_state_percent": {"Sb 5p": 2, "Sb 5s": 1, "Au 5d": 1, "the rest": 97}}, "structure": {"cell": {"a": 5.863, "b": 5.923, "c": 6.429, "beta": 103.01}, "sites": [["K", "1a", 0, 0, 0], ["Na", "1a", 0.3685, 0, 0.6616], ["Na", "1b", 0.071, 0.5, 0.3189], ["Na", "1b", 0.699, 0.5, 0.6452], ["Au", "2c", 0.5422, 0.2531, 0.1614], ["Sb", "1a", 0.8106, 0, 0.4618], ["Sb", "1b", 0.2622, 0.5, 0.8605]], "relaxed_in": "r²SCAN+rVV10", "starting_structure": "a calculated one from the Open Quantum Materials Database"}, "ground_state": {"method": "r²SCAN+rVV10", "program": "our DFT code", "energy_above_hull_meV_per_atom": 18, "magnetic_order": "none"}, "notes_on_the_results": {"notes": ["The highest energy at which K 3p holds most of the states is −14.30 eV, and the next band begins 4.40 eV above that.", "The rest of the states lies in shells that aren't named, such as most elements' outer s, or in no orbital, as between the atoms. At the conduction-band bottom it is so large that the named shells are a poor description. Most metals' empty p shells aren't projected on, so their neighbours' counts and shares take in part of that weight."]}, "run_times": {"this_property": ["Our DFT code, r²SCAN+rVV10 single point with density of states (8 atoms, 5×5×5 k-mesh, 900-point k-mesh for the density of states): 22 s on 16 vCPUs (AMD EPYC)."]}}